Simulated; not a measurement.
{"formula": "CeCoIn5", "space_group": "P4/mmm", "property": "relaxed structure and ground state", "method": {"name": "revPBE", "program": "dft", "in_general": "The crystal is relaxed with density functional theory in a plane-wave PAW code, using revPBE, a GGA functional, with spin. DFT starts from a learned potential's guess (PET-MAD or PET-OMat) where that lies near the starting structure, and from the starting structure too where the guess goes far. A few collinear magnetic orders are tried wherever a moment survives, and the relaxation keeps the starting symmetry unless such an order lowers it. All this is at 0 K, for perfectly ordered crystals, without zero-point energy, spin–orbit coupling, a Hubbard U or long-range dispersion forces."}, "notes": ["Ce's 4f electrons are in the valence. Functionals often place such levels poorly, and we haven't tested revPBE on them."], "caution": "Some of these results are doubtful; see the notes after them.", "structure": {"cell": {"a": 4.682, "c": 7.624}, "sites": [["Ce", "1a", 0, 0, 0], ["Co", "1b", 0, 0, 0.5], ["In", "1c", 0.5, 0.5, 0], ["In", "4i", 0, 0.5, 0.3086]], "relaxed_in": "revPBE", "starting_structure": "a measured one from the Crystallography Open Database", "before_relaxation": {"space_group": "P4/mmm", "cell": {"a": 4.601, "c": 7.54}, "sites": [["Ce", "1a", 0, 0, 0], ["Co", "1b", 0, 0, 0.5], ["In", "1c", 0.5, 0.5, 0], ["In", "4i", 0, 0.5, 0.3103]]}}, "values": {"volume_Å3_per_atom": 23.87, "density_g_per_cm3": 7.68, "formation_energy_eV_per_atom": -0.245, "band_gap_eV": 0.0, "magnetic_order": "ferromagnetic", "net_spin_moment_μB_per_formula_unit": 0.84, "largest_atomic_spin_moment_μB": 0.76}, "measured": ["Measured at an unlisted temperature: a = 4.601 Å and c = 7.540 Å (Izvestiya Akademii Nauk SSSR, Metally, page 213, 1989; COD 1524640). The relaxed volume is 4.7% larger. In the measured cell, the relaxed fractional coordinates put every atom within 0.02 Å of its measured place."], "notes_on_the_results": {"notes": ["Relaxed CeCoIn₅: space group P4/mmm, 7 atoms in the primitive cell, 23.87 Å³ per atom, 7.68 g/cm³", "Neighbours: Ce has 12 In (4 at 3.31 and 8 at 3.32 Å). Co has 8 In at 2.76 Å [cube]. In1 has 4 Ce at 3.31 Å and 8 In at 3.32 Å [cuboctahedron]. In2 has 2 Co at 2.76 Å, 7 In (1 at 2.92, 4 at 3.31 and 2 at 3.32 Å) and 2 Ce at 3.32 Å. The shortest Ce–Co distance is 3.81 Å.", "Formation energy: −0.245 eV per atom, from fcc Ce (space group Fm-3m), ferromagnetic hcp Co (space group P6_3/mmc) and tetragonal In (space group I4/mmm).", "Magnetism: undecided, since the lowest states are too close to rank with confidence. One has opposed spins and no net moment, and the results here are for another, which is ferromagnetic, with a net moment of 0.84 μB per formula unit (μ₀M = 0.058 T). The moments within atomic spheres, whose radii are about 0.4 of each atom's shortest bond and so grow with it, are Ce 0.76, Co −0.09 μB.", "This is the lowest state found from eight collinear starts. On the structure relaxed from parallel spins, rougher runs with fewer k-points give the states these energies in meV per Ce, by the share of pairs that are opposed: parallel, 0; all of Co–Co at 4.68 Å, all of Ce–Ce at 4.68 Å and none at 6.62 Å (0.2 μB on Co), +5.6; half of Ce–Ce at 4.68 Å and all at 6.62 Å, +6.1; this order, +7.3. With the full k-points, and relaxed only where that promised a gain, the best other state lies 2.2 meV per Ce higher. The list leaves out further states, from +8.7 up.", "Band gap (revPBE): none, so it is a metal. The density of states at the Fermi level, averaged over about 0.1 eV, is 1.02 per eV per atom. Its spin polarisation is 47%, in favour of the majority spin."]}, "run_times": {"this_calculation": ["revPBE single point, 12 runs: from 10 s (7 atoms, 192 k-points, light settings) to 91 s (14 atoms, 128 k-points, spin-polarised, light settings) on 4 vCPUs, summing to 10 min.", "revPBE single point (28 atoms, 54 k-points, spin-polarised, light settings): 46 s on 16 vCPUs (AMD EPYC).", "revPBE relaxation (7 atoms, 256 k-points, spin-polarised, 6 steps): 1.8 min on 4 vCPUs (AMD EPYC).", "revPBE single point with band energies (7 atoms, 512 k-points, bands at 144 k-points, spin-polarised): 34 s on 16 vCPUs (Intel Xeon).", "Together these used 68 vCPU-minutes."]}}